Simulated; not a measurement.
{"formula": "Ba2YGaTe5", "space_group": "Cmc2_1", "property": "point defect", "of": {"defect": "Y vacancy"}, "method": {"name": "HSE06 supercell at one k-point, with the atoms held where r²SCAN+rVV10 left them after a search in PBEsol, and corrected for its size", "program": "VASP 6.6.1, with our DFT code for the band gap and the permittivities, and pydefect 0.10.1 for the correction", "known_error": "This sort of defect wasn't checked systematically, but donors' levels deeper than 0.1 eV were 0.3 eV from measured ones on average, and anion vacancies' 0.5 eV."}, "notes": ["Charges from +3 to −3 were calculated, in a supercell of 54 atoms whose images lie 12.1 Å apart. There, at one mean-value k-point, away from Γ, VASP relaxed 46 defect structures with PBEsol, and then, with r²SCAN+rVV10, the best at each charge that the defect held. A relaxation stops, often at its first step in the second functional, once it is predicted to gain under 4 meV more in the first or 8 meV in the second, and that gain is counted. One that runs out of steps may have up to 50 meV left. The size correction (after Kumagai and Oba) uses a static permittivity of 13.4 to 14.4 by axis.", "The remaining notes are on the crystal's structure and ground state.", "Without spin–orbit coupling, a narrow gap in r²SCAN+rVV10 of a compound of Sb, Te, Hg or Tl can be too wide as well as too narrow.", "With spin–orbit coupling a gap in r²SCAN+rVV10 is usually too narrow, so it needn't be nearer the real one than the gap without."], "caution": "Some of these results are doubtful; see the notes after them.", "values": {"host_band_gap_eV": 1.08, "stable_charges": [1, -3], "further_charges_may_be_stable": true, "transition_levels": [{"charges": "+1/-3", "above_valence_band_eV": 0.82, "below_conduction_band_eV": 0.26}]}, "structure": {"cell": {"a": 4.467, "b": 20.16, "c": 14.149}, "sites": [["Ba", "4a", 0, 0.1215, 0], ["Ba", "4a", 0, 0.1268, 0.3612], ["Y", "4a", 0, 0.204, 0.6625], ["Ga", "4a", 0, 0.4405, 0.2609], ["Te", "4a", 0, 0.0439, 0.653], ["Te", "4a", 0, 0.2969, 0.0175], ["Te", "4a", 0, 0.3126, 0.3168], ["Te", "4a", 0, 0.3518, 0.6795], ["Te", "4a", 0, 0.4984, 0.9207]], "relaxed_in": "r²SCAN+rVV10", "starting_structure": "a measured one from the Crystallography Open Database"}, "ground_state": {"method": "r²SCAN+rVV10", "program": "our DFT code", "energy_above_hull_meV_per_atom": 0, "magnetic_order": "none"}, "notes_on_the_results": {"notes": ["VASP then ran HSE06 on seven of the defect's structures and on the perfect cell, with the atoms held. Those are the states that were stable in r²SCAN or might become so, and the hybrid hasn't tested any other charge. The valence-band top is the perfect cell's highest level, moved by r²SCAN's step from its k-point to the true top, and the gap of 1.1 eV is HSE06's by our DFT code. These values leave out spin–orbit coupling, which narrows the ground state's gap by 0.23 eV.", "As the Fermi level rises through the gap, the defect's charge goes from +1 to −3. (+1/−3) lies 0.82 eV above the valence-band top and 0.26 eV below the conduction-band bottom. It takes more than one electron at once (negative U), and there the charge 0 lies 0.25 eV higher by a hydrogen-like estimate, −1 lies 0.04 eV higher and −2 lies 0.17 eV higher.", "Counting from the valence-band top, the study from r²SCAN+rVV10's energies, in the same gap, has (+1/−3) at 0.76 eV.", "At a charge of −3, one Ga atom nearby moves 1.3 Å towards the site, and then has 4 Te at 2.61 to 2.73 Å. At a charge of +1, one Te atom nearby moves 2.6 Å, into the empty site, and then has 4 Te at 2.98 to 3.08 Å.", "At a charge of −1 or above, the vacancy's holes can bond the anions around it in many ways. So further starting structures brought those anions together, or moved one towards the empty site. The most promising new structures, if any, were also relaxed in r²SCAN+rVV10, and count where it finds them clearly lower. A still lower one isn't ruled out. That near the conduction-band bottom, and at so high a charge, (+1/−3) may not lie in the gap at all, given the error of the correction for the cell's size.", "At a charge of +1 it has in effect become Te on Y's site beside a vacancy of Te. No barrier to that change was calculated, so a plain vacancy may persist, with other levels. Only the nearest neighbours are listed, so longer bonds may be left out."]}, "run_times": {"this_property": ["Our DFT code, r²SCAN single point (18 atoms, 20 k-points): 29 s on 4 vCPUs (AMD EPYC).", "Our DFT code, r²SCAN single point (18 atoms, 81 k-points): 22 s on 16 vCPUs (AMD EPYC).", "Our DFT code, r²SCAN single point with band energies, 2 runs (18 atoms, 40 k-points): 23 s (bands at 16 k-points) and 54 s (bands at 66 k-points) on 16 vCPUs (AMD EPYC).", "Our DFT code, r²SCAN single point with band energies (18 atoms, 40 k-points, bands at 4 k-points): 37 s on 4 vCPUs (AMD EPYC 9R45).", "Our DFT code, HSE06 single point with band energies (18 atoms, 24 k-points, bands at 1 k-point): 4.0 min on 32 vCPUs (AMD EPYC).", "Our DFT code, r²SCAN DFPT Γ-point phonons, permittivity and Born charges with their ground state (18 atoms, 81 k-points, further k-points of its own for the field's response): 16 s on one H100 GPU.", "pydefect, finite-size charge corrections, 59 runs: 2 to 4 s each on 4 vCPUs (AMD EPYC), summing to 2.4 min.", "Its runs, timed or not, include those on the perfect crystal, and the semilocal search for the defect's structures."]}}